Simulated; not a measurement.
{"formula": "BaAgGa", "space_group": "P2_13", "property": "plasma frequency and Fermi velocity", "method": {"name": "r²SCAN", "program": "The DFT code and BoltzTraP2 26.3.1", "known_error": "In our tests on 28 metals, its plasma frequencies missed the measured ones by 13% in the median and were mostly too high, most of all in the magnets Fe and FeSn, at 1.7 and 2.6 times the measured."}, "notes": ["BoltzTraP2 interpolated the bands from 48 irreducible k-points. The sums over the Fermi surface are at 300 K, without spin–orbit coupling. The plasma frequency is Drude's, unscreened. All electrons are taken to have one mean free path λ, which isn't calculated. Correlations that make electrons heavier are left out."], "values": {"plasma_frequency_eV": 1.6, "rms_fermi_velocity_1e5_m_per_s": 3.52, "resistivity_times_mean_free_path_1e-16_ohm_m2": 70.5}, "structure": {"cell": {"a": 7.031}, "sites": [["Ba", "4a", 0.1179, 0.1179, 0.1179], ["Ag", "4a", 0.8394, 0.8394, 0.8394], ["Ga", "4a", 0.4161, 0.4161, 0.4161]], "relaxed_in": "r²SCAN", "starting_structure": "a calculated one from the Alexandria database"}, "ground_state": {"method": "r²SCAN", "program": "dft", "energy_above_hull_meV_per_atom": 48, "magnetic_order": "none"}, "notes_on_the_results": {"notes": ["On their own k-mesh, these sums have 0.23 states per eV and atom at the Fermi level."]}, "run_times": {"this_property": ["r²SCAN single point with band energies (12 atoms, 128 k-points, bands at 22 k-points): 32 s on 4 vCPUs (Intel Xeon).", "r²SCAN single point with band energies, 2 runs (12 atoms, 128 k-points): 13 s (bands at 48 k-points) and 36 s (bands at 320 k-points) on 16 vCPUs (AMD EPYC).", "BoltzTraP2, band interpolation and Boltzmann transport, 2 runs (12 atoms, 8 bands): 2 s (22 irreducible k-points) and 5 s (48 irreducible k-points) on 4 vCPUs (Intel Xeon).", "Together these used 16 vCPU-minutes."]}}